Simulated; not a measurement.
{"title": "The resistivity that dilute O adds to Zr2Si", "method": "Plane-wave PAW DFT in our DFT code, at 570 eV with a Fermi–Dirac smearing of 0.1 eV. In a small cell of 96 sites, r²SCAN relaxed each defect from one or more shaken starts with no symmetry, and the lowest end was searched for lower electronic and magnetic states in each functional but LAK, which is run without spin, and only where r²SCAN finds no moment. A moment that gains under 0.01 eV is dropped. That form, and up to two within 0.2 eV of it, were then relaxed with their symmetry held in a large cell of 192 sites at the crystal's own lattice, which chose between them. The resistivity is that of a lone defect in the infinite metal, to all orders in the large cell's self-consistent potential (on 3×3×3 k-points), and is averaged over its equivalent sites and orientations. One at.% is one defect for each 100 of the crystal's atoms. PBEsol, RPBE and LAK take the same structure, scaled to their own volume of the crystal. It's the cold, dilute limit, with no phonons, clusters or Kondo effect, and with no spin–orbit coupling unless that is named.", "our tests": "In our r²SCAN tests on about ten symmetric defects in six good metals, a denser mesh or a smearing of 0.04 eV changed the resistivity by at most 2%, and a cell of half the size by at most 4% (or 5% for one very weak scatterer). On 28 impurities' places, about twice as many fresh starts of the same kinds found nothing lower by more than about 0.01 eV, but other kinds of start often did. The functionals' spread is no bound on the error. Every guest between the sites also had a separate search, which began with it in a host atom's place. That found a lower form for about one in twelve, all in compounds, and their records give that form or tell of it. About half of all the guests between the sites also had a wider search in VASP, which led to a form lower than ours for about 4% of them, so some of the rest probably have one too. Where H, B, C, N, O, F, P, S, Cl or Ar stands for a host atom, it was also searched from farther off that site. That found a lower form or pair at about one site in five, as their records say. Other guests had that search only in a few roomy hosts. About 600 of the searched sites also had a wider search in VASP, which led to a still lower form or pair at about 4% of them, so some of the rest probably have one too.", "lab check": "This method passed its lab check on elemental metals. The main method differed from the measured residual resistivities of 67 solutes and vacancies, in 12 elemental metals, by 30% on average, where our limit for passing is 35%. The 6 vacancies were off by a factor of 1.6 on average (5 too high), and the 12 solutes in cobalt by a factor of 1.6 on average (11 too low). The worst was a magnetic solute, too low by a factor of 4.9 in r²SCAN, but within a quarter in three other functionals. The main method differed from 6 less certain values, among them Ru's only two, by a factor of 2.3 on average. We found no measurement for Rh, Ir or a compound.", "host": {"formula": "Zr2Si", "structure": "CuAl2 type", "space group": "I4/mcm (140)", "a, b and c in r²SCAN, Å": [6.627, 6.627, 5.302]}, "defects": [{"defect": "O between the sites", "the added resistivity in the dilute limit, in µΩ·cm per at.%, as a mean over directions": {"r²SCAN": 31.5, "PBEsol": 29.9, "RPBE": 31.6, "LAK": 34.8}, "the methods' range, as % of their mean": 15, "that resistivity along each axis, in r²SCAN": {"a": 40.5, "c": 13.7}, "that resistivity from the small cell, in r²SCAN": {"relaxed": 31.6}, "the relaxed defect, in r²SCAN": {"nearest atoms' distances from it, Å (and those of their sites in the perfect crystal)": ["4 Zr at 2.07 (1.99)"], "largest move of a host atom, Å": 0.09, "swelling of the crystal at a fixed number of sites, Å³, from the stress": 8.8}, "search": {"starts": 7, "of which ended in this form": 5, "next lowest ends, in r²SCAN": [{"eV higher, in the small cell": 0.55, "nearest atoms": {"Zr": 5}, "shortest distance, Å": 2.07}, {"eV higher, in the small cell": 0.58, "nearest atoms": {"Zr": 4}, "shortest distance, Å": 2.06}]}}, {"defect": "O bound to a vacancy on the Zr site", "the added resistivity in the dilute limit, in µΩ·cm per at.%, as a mean over directions": {"r²SCAN": 75.7, "PBEsol": 68.1, "RPBE": 69.2, "LAK": 85.1}, "the methods' range, as % of their mean": 23, "that resistivity along each axis, in r²SCAN": {"a": 98.0, "c": 31.1}, "that resistivity from the small cell, in r²SCAN": {"relaxed": 75.7, "with the host's atoms left on their sites": 77.7}, "the relaxed defect, in r²SCAN": {"nearest atoms' distances from it, Å (and those of their sites in the perfect crystal)": ["1 Zr at 2.03 (2.18)", "2 Zr at 2.08 (2.01)"], "largest move of a host atom, Å": 0.17, "distance from the site's middle, Å": 1.79, "swelling of the crystal at a fixed number of sites, Å³, from the stress": 1.7}, "search": {"starts": 6, "of which ended in this form": 3, "next lowest ends, in r²SCAN": [{"eV higher, in the small cell": 0.21, "nearest atoms": {"Zr": 4}, "shortest distance, Å": 2.1}, {"eV higher, in the small cell": 1.33, "nearest atoms": {"Si": 1, "Zr": 2}, "shortest distance, Å": 1.84}]}}, {"defect": "O bound to a vacancy on the Si site", "the added resistivity in the dilute limit, in µΩ·cm per at.%, as a mean over directions": {"r²SCAN": 33.7, "PBEsol": 29.2, "RPBE": 32.1, "LAK": 37.2}, "the methods' range, as % of their mean": 24, "that resistivity along each axis, in r²SCAN": {"a": 39.2, "c": 22.5}, "that resistivity from the small cell, in r²SCAN": {"relaxed": 33.4, "with the host's atoms left on their sites": 31.5}, "the relaxed defect, in r²SCAN": {"nearest atoms' distances from it, Å (and those of their sites in the perfect crystal)": ["1 Zr at 2.13 (2.11)", "1 Zr at 2.20 (2.28)", "1 Zr at 2.20 (2.31)"], "largest move of a host atom, Å": 0.18, "distance from the site's middle, Å": 0.96, "swelling of the crystal at a fixed number of sites, Å³, from the stress": -2.7}, "search": {"starts": 6, "of which ended in this form": 6}}], "where it sits": {"about": "Each place's energy over the lowest one's, in eV, with any host atom that it replaces returned to the crystal. Vibrations are left out, and this doesn't say how much dissolves. The energies depend on the host's chemical potentials, and are given at the two outer bounds, where one of its own point defects costs nothing. A compound that forms a second phase first can stop an eV or more short of either. A functional is left out if those defects lack it, or if in it they would form by themselves. A place that is lowest at both bounds is lowest at any composition, and otherwise these don't settle it.", "at the bound that is rich in Zr": {"between the sites": {"r²SCAN": 0.0, "PBEsol": 0.0, "RPBE": 0.0}, "bound to a vacancy on the Zr site": {"r²SCAN": 4.47, "PBEsol": 4.4, "RPBE": 4.0}, "bound to a vacancy on the Si site": {"r²SCAN": 0.18, "PBEsol": 0.26, "RPBE": 0.11}}, "at the bound that is rich in Si": {"between the sites": {"r²SCAN": 0.0, "PBEsol": 0.0, "RPBE": 0.0}, "bound to a vacancy on the Zr site": {"r²SCAN": 2.48, "PBEsol": 2.56, "RPBE": 2.17}, "bound to a vacancy on the Si site": {"r²SCAN": 4.17, "PBEsol": 3.94, "RPBE": 3.78}}, "halfway between those": {"between the sites": {"r²SCAN": 0.0, "PBEsol": 0.0, "RPBE": 0.0}, "bound to a vacancy on the Zr site": {"r²SCAN": 3.48, "PBEsol": 3.48, "RPBE": 3.08}, "bound to a vacancy on the Si site": {"r²SCAN": 2.17, "PBEsol": 2.1, "RPBE": 1.95}}}, "series": ["The resistivity of O between the sites in conductors for wiring", "The resistivity of foreign atoms between the sites of Zr2Si", "The resistivity of O in place of an atom in conductors for wiring", "The resistivity of foreign atoms on the Zr site of Zr2Si", "The resistivity of foreign atoms on the Si site of Zr2Si"], "structures, in r²SCAN": {"crystal": {"primitive vectors, Å": [[0.0, 0.0, -5.3025], [3.3133, -3.3133, -2.6512], [-3.3133, -3.3133, 2.6512]], "atoms, Å": ["Zr 1.0452 -2.2681 -2.6512", "Zr -1.0452 -2.2681 0", "Zr 1.0452 -4.3585 -5.3025", "Zr -1.0452 -4.3585 -2.6512", "Si 0 0 -1.3256", "Si 0 0 -3.9768"], "supercell, in primitive vectors": [[4, -2, 2], [2, -2, -2], [2, 2, 2]]}, "O between the sites": {"place in the crystal, Å": [0.0, -3.313, 1.326], "nearest atoms, from there": ["O 0 0 0", "Zr -1.099 1.099 -1.366", "Zr 1.099 1.099 1.366", "Zr 1.099 -1.099 -1.366", "Zr -1.099 -1.099 1.366", "Si 0 -3.341 0", "Si 0 3.341 0", "Si -3.341 0 0", "Si 3.341 0 0", "Zr -2.312 2.312 1.353", "Zr -2.312 -2.312 -1.353", "Zr 2.312 -2.312 1.353", "Zr 2.312 2.312 -1.353", "Zr 1.046 1.046 -3.95", "Zr -1.046 -1.046 -3.95", "Zr 1.046 -1.046 3.95", "Zr -1.046 1.046 3.95", "Si -0.002 3.331 -2.653", "Si -0.002 -3.331 2.653", "Si 0.002 -3.331 -2.653", "Si 0.002 3.331 2.653", "Si -3.331 -0.002 2.653", "Si -3.331 0.002 -2.653", "Si 3.331 -0.002 -2.653", "Si 3.331 0.002 2.653"]}, "O bound to a vacancy on the Zr site": {"place in the crystal, Å": [1.045, -2.268, -2.651], "nearest atoms, from there": ["O -0.86 -0.86 1.31", "Zr -1.969 -1.969 0.021", "Si -1.06 2.243 -1.298", "Si 2.243 -1.06 -1.298", "Si -1.072 2.355 1.322", "Si 2.355 -1.072 1.322", "Zr 1.176 1.176 2.609", "Zr 1.188 1.188 -2.627", "Zr -2.123 0.055 2.685", "Zr 0.055 -2.123 2.685", "Zr 0.002 -2.11 -2.702", "Zr -2.11 0.002 -2.702", "Zr 1.213 3.337 0.003", "Zr 3.337 1.213 0.003", "Zr -3.351 1.266 -0.017", "Zr 1.266 -3.351 -0.017", "Si -1.044 -4.333 -1.307", "Si -4.333 -1.044 -1.307", "Si -1.043 -4.346 1.319", "Si -4.346 -1.043 1.319", "Si -1.055 2.275 -3.982", "Si 2.275 -1.055 -3.982", "Si -1.059 2.286 3.976", "Si 2.286 -1.059 3.976", "Zr -2.105 4.549 -0.009", "Zr 4.549 -2.105 -0.009"]}, "O bound to a vacancy on the Si site": {"place in the crystal, Å": [0.0, 0.0, -1.326], "nearest atoms, from there": ["O 0.352 0.885 -0.108", "Zr -0.966 2.211 -1.27", "Zr 2.195 -1.026 1.311", "Zr 2.171 1.075 -1.322", "Zr -2.206 1.044 1.343", "Si -0.018 -0.025 2.789", "Si -0.011 -0.033 -2.833", "Zr 1.04 2.266 1.358", "Zr -2.259 -1.071 -1.344", "Zr 1.041 -2.286 -1.361", "Zr -1.062 -2.295 1.354", "Zr -4.324 1.028 -1.319", "Zr 4.333 -1.034 -1.32", "Zr -4.333 -1.038 1.326", "Si -3.279 3.298 -0.003", "Zr 4.337 1.04 1.322", "Zr 1.029 -4.346 1.321", "Si 3.295 -3.296 0.004", "Zr -1.042 -4.356 -1.328", "Si 3.296 3.311 -0.004", "Si -3.311 -3.314 -0.001", "Zr -1.037 4.372 1.331", "Zr -2.27 1.049 -3.967", "Zr 2.272 1.049 3.97"]}}, "run_times": ["r²SCAN relaxation of the perfect crystal in our DFT code (6 atoms): 19 s on 8 vCPUs (Intel Xeon).", "r²SCAN relaxations from several starts, without symmetry, in our DFT code, 3 runs (96 to 97 atoms): 4,096 to 12,755 s each on 16 vCPUs (AMD EPYC 9R45, Intel Xeon).", "r²SCAN search for lower electronic states in our DFT code, 3 runs (96 to 97 atoms): 1,488 to 3,295 s each on 16 vCPUs (AMD EPYC, Intel Xeon, Intel Xeon 6975P-C).", "PBEsol stresses of the perfect crystal, for its volume, in our DFT code (6 atoms): 87 s on 8 vCPUs (Intel Xeon).", "PBEsol search for lower electronic states in our DFT code, 3 runs (96 to 97 atoms): 474 to 931 s each on 16 vCPUs (AMD EPYC, Intel Xeon, Intel Xeon Platinum 8488C).", "RPBE stresses of the perfect crystal, for its volume, in our DFT code (6 atoms): 87 s on 8 vCPUs (Intel Xeon).", "RPBE search for lower electronic states in our DFT code, 3 runs (96 to 97 atoms): 681 to 851 s each on 16 vCPUs (AMD EPYC, Intel Xeon 6975P-C).", "r²SCAN relaxation in our DFT code, 2 runs (192 to 193 atoms): 366 to 1,213 s each on 16 vCPUs (AMD EPYC, Intel Xeon 6975P-C).", "r²SCAN residual resistivity in our DFT code, 8 runs (96 to 193 atoms): 264 to 2,366 s each on 16 vCPUs (Intel Xeon, Intel Xeon 6975P-C, Intel Xeon Platinum 8259CL).", "PBEsol residual resistivity in our DFT code, 2 runs (192 to 193 atoms): 683 to 846 s each on 16 vCPUs (Intel Xeon 6975P-C, Intel Xeon Platinum 8488C).", "RPBE residual resistivity in our DFT code, 2 runs (192 to 193 atoms): 744 to 1,557 s each on 16 vCPUs (AMD EPYC 9755, Intel Xeon 6975P-C).", "LAK stresses of the perfect crystal, for its volume, in our DFT code (6 atoms): 60 s on 8 vCPUs (AMD EPYC).", "LAK residual resistivity in our DFT code, in which at least one calculation stopped for want of memory, 2 runs: 278 to 502 s each on 16 vCPUs (AMD EPYC 9755, Intel Xeon).", "LAK residual resistivity in our DFT code, 2 runs (192 to 193 atoms): 31 to 33 s each on one H100.", "r²SCAN single point on the perfect supercell in our DFT code, 2 runs (96 to 192 atoms): 32 to 69 s each on 16 vCPUs (AMD EPYC).", "PBEsol single point on the perfect supercell in our DFT code (192 atoms): 67 s on 16 vCPUs (AMD EPYC).", "RPBE single point on the perfect supercell in our DFT code (192 atoms): 57 s on 16 vCPUs (AMD EPYC).", "r²SCAN stresses of the perfect crystal, for its volume, in our DFT code (6 atoms): 64 s on 8 vCPUs (AMD EPYC).", "PBEsol residual resistivity in our DFT code, in which at least one calculation stopped for want of memory: 525 s on 16 vCPUs (Intel Xeon 6975P-C).", "PBEsol residual resistivity in our DFT code (192 atoms): 21 s on one H100.", "RPBE residual resistivity in our DFT code, in which at least one calculation stopped for want of memory: 665 s on 16 vCPUs (Intel Xeon).", "RPBE residual resistivity in our DFT code (192 atoms): 23 s on one H100.", "LAK residual resistivity in our DFT code (192 atoms): 486 s on 16 vCPUs (AMD EPYC 9R45).", "r²SCAN relaxation in our DFT code, in which at least one calculation stopped for want of memory: 347 s on 16 vCPUs (Intel Xeon 6975P-C).", "r²SCAN relaxation in our DFT code (192 atoms): 39 s on one H100."]}